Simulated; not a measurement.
{"formula": "Mn3Ga", "space_group": "P6_3/mmc", "property": "magnetic moments under pressure", "method": {"name": "r²SCAN, from cells of slightly less and more volume with the shape and atoms relaxed, at 0 K", "program": "dft", "known_error": "In our tests of r²SCAN on three strongly magnetic metals, the net moment's fall with pressure was within 12% of the measured one in two of them, but three times too small in YFe₂, and in 29 crystals whose d ln m/d ln V was 1 or more, another meta-GGA found no magnetic order in half, and typically differed by a factor of two in the rest."}, "notes": ["r²SCAN can give V, Cr or Mn moments that are too large, or that the real metal lacks, and may then make it far too soft. In one test, on ten metals in which a third or more of the atoms were of those elements and had at least 1 μB, three bulk moduli were 24 to 43% below the measured ones, and the rest within 18%.", "The remaining notes are on the crystal's structure and ground state.", "r²SCAN can give a metal moments that are too large, or that the real one lacks, and can choose the wrong order.", "r²SCAN's large moments on Mn made several metals' volumes over 5% too large in our tests."], "caution": "The crystal's structure or ground state is in some doubt; see the notes after the results.", "values": {"log_moment_slope_with_log_volume": 0.66, "hydrostatic_bulk_modulus_GPa": 84.3}, "structure": {"cell": {"a": 5.526, "c": 4.394}, "sites": [["Mn", "6h", 0.8334, 0.6668, 0.25], ["Ga", "2c", "1/3", "2/3", 0.25]], "relaxed_in": "r²SCAN", "starting_structure": "a calculated one from the Materials Project"}, "ground_state": {"method": "r²SCAN", "program": "dft", "energy_above_hull_meV_per_atom": 0, "magnetic_order": "ferrimagnetic"}, "notes_on_the_results": {"notes": ["With 2% less and more volume (steps of 0.02 in ln V), and the shape and atoms relaxed, in the same magnetic order, the pressure changes by +1.75 and −1.62 GPa, which is a bulk modulus of 84.3 GPa. Each 1% of volume changes a by 0.35%, as a mean over directions in its plane, and c by 0.29%.", "The integral of the spin density's size, which is 2.99 μB per atom, changes by −1.36% when squeezed and by +1.29% when stretched, so d ln m/d ln V is 0.66. The net moment changes by −0.031 and +0.027 μB per formula unit.", "The remaining notes are on the crystal's structure and ground state.", "A non-collinear magnetic order, of which none was calculated, is likely to be lower.", "In its magnetic order, a distortion strains the crystal by up to 2.4% and shifts atoms by up to 0.09 Å, which is averaged out in the structure that is given."]}, "run_times": {"this_property": ["r²SCAN relaxation in a fixed cell, 6 runs (8 atoms, 756 k-points, spin-polarised): from 32 s (2 steps) to 1.7 min (3 steps) on 16 vCPUs, summing to 5.6 min."]}}